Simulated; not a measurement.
{"formula": "CaY3Pt4", "space_group": "I4/mmm", "property": "relaxed structure and formation energy", "method": {"name": "r²SCAN", "program": "our DFT code", "known_error": "On alloys and other crystals with few anions or none in our tests, it missed measured formation enthalpies by 0.05 eV per atom and volumes by 1.5% on average. Its competing phases and elements may have used any of our builds. Put on one zero, their energies agreed within 0.13 meV per atom in nine of ten, but about one magnetic run in fifty ended in another state."}, "notes": ["A learned potential took the relaxation's first steps, and DFT finished it. No distortion of lower symmetry was looked for, except any that an order of spins or orbitals brings, so the crystal may be unstable against one.", "The values with spin–orbit coupling rest on a further run, with no atom moved. All the others leave it out. In our tests on six compounds, our DFT code and VASP differed by 0.01 eV per atom on average in the coupling's effect on the formation energy.", "The hull is built from a list of measured and predicted phases of these elements, in the same method. Most of those were relaxed by a learned potential and then loosely by DFT, which in a few left the potential's cell as it was.", "In our tests the cohesive energies of 22 transition metals missed by 0.4 eV per atom on average, and a compound carries its elements' errors in proportion.", "The states at the Fermi level are averaged over about 0.1 eV.", "A label such as Y1 counts that element's sites, in the structure's order.", "The formation energy is relative to fcc Ca, hcp Y (ferromagnetic in r²SCAN, unlike the real metal; the moments lower that metal by about 40 meV per Y atom) and fcc Pt."], "values": {"formation_energy_eV_per_atom": -1.21, "energy_above_hull_meV_per_atom": 51, "cohesive_energy_eV_per_atom": 5.86, "band_gap_eV": 0.0, "states_at_fermi_level_per_eV_per_atom": 0.45, "unenhanced_sommerfeld_coefficient_mJ_per_K2_per_mol_of_atoms": 1.06, "density_g_per_cm3": 10.75, "volume_Å3_per_atom": 20.99, "magnetic_order": "none", "formation_energy_with_spin_orbit_eV_per_atom": -1.165, "band_gap_with_spin_orbit_eV": 0.0, "states_at_fermi_level_with_spin_orbit_per_eV_per_atom": 0.48, "dimensions_of_bonding": 3, "is_polar": false, "nearest_neighbours_Å": {"Y–Pt": 2.96, "Ca–Pt": 3.04}, "neighbours": {"Ca": "8 Pt at 3.04 Å and 6 Y (2 at 3.45 and 4 at 3.47 Å)", "Y1": "8 Pt at 3.04 Å, 4 Ca at 3.47 Å and 2 Y at 3.51 Å", "Y2": "8 Pt (4 at 2.96 and 4 at 2.99 Å), 1 Ca at 3.45 Å and 5 Y (4 at 3.48 and 1 at 3.51 Å)", "Pt": "6 Y (2 at 2.96, 2 at 2.99 and 2 at 3.04 Å), 2 Ca at 3.04 Å and 5 Pt (1 at 3.36 and 4 at 3.47 Å)"}, "lowest_mixture_of_other_formulas": [{"formula": "YPt", "space_group": "Pnma", "share_of_atoms": 0.5, "formation_energy_eV_per_atom": -1.351, "structure_is_from": "the Materials Project"}, {"formula": "CaYPt2", "space_group": "Pmn2_1", "share_of_atoms": 0.5, "formation_energy_eV_per_atom": -1.172, "structure_is_by_analogy": true}], "energy_above_that_mixture_meV_per_atom": 51}, "structure": {"cell": {"a": 4.914, "c": 13.905}, "sites": [["Ca", "2a", 0, 0, 0], ["Y", "2b", 0, 0, 0.5], ["Y", "4e", 0, 0, 0.2478], ["Pt", "8g", 0, 0.5, 0.129]], "relaxed_in": "r²SCAN", "before_relaxation": {"source": "a calculated one from the Alexandria database", "space_group": "I4/mmm", "cell": {"a": 4.958, "c": 13.933}, "sites": [["Ca", "2a", 0, 0, 0], ["Y", "2b", 0, 0, 0.5], ["Y", "4e", 0, 0, 0.248], ["Pt", "8g", 0, 0.5, 0.129]]}}, "notes_on_the_results": {"notes": ["Another structure of this formula, one built by analogy with a form of GdY₃Pt₄, in space group Pm, lies 45 meV per atom below the crystal. That structure has a formation energy of −1.256 eV per atom and 22.2 Å³ per atom, and is listed with 8 atoms in its primitive cell. On its own mesh of k-points, that structure's gap is zero in r²SCAN.", "No lower state came from starting with parallel or opposed spins."]}, "run_times": {"relaxation_and_ground_state": ["The learned potential PET-MAD, first guess at the structure, which DFT may not use (8 atoms): 14 s on 4 vCPUs (AMD EPYC).", "Our DFT code, r²SCAN single point, 11 runs: from 6 s (8 atoms, 256 k-points, light settings) to 32 s (16 atoms, 100 k-points, spin-polarised, light settings) on 4 vCPUs, summing to 3.1 min.", "Our DFT code, r²SCAN single point (16 atoms, 128 k-points, spin-polarised, light settings): 16 s on 16 vCPUs (Intel Xeon).", "Our DFT code, r²SCAN relaxation (8 atoms, 243 k-points, 5 steps): 25 s on 4 vCPUs (Intel Xeon).", "Our DFT code, r²SCAN relaxation (8 atoms, 512 k-points, 4 steps): 8 s on 16 vCPUs (Intel Xeon).", "Our DFT code, r²SCAN single point with band energies (8 atoms, 256 k-points, bands at 128 k-points): 12 s on 4 vCPUs (AMD EPYC).", "Our DFT code, r²SCAN single point with density of states (8 atoms, 147 k-points, 1,176-point k-mesh for the density of states): 22 s on 4 vCPUs (Intel Xeon).", "Our DFT code, r²SCAN+SOC single point with density of states (8 atoms, 147 k-points, 1,176-point k-mesh for the density of states): 51 s on 16 vCPUs (Intel Xeon).", "Together these used 37 vCPU-minutes."]}}